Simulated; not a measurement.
{"fragment": "MoO(OH)", "formula": "MoHO2", "face": "Mo₃Si(110)", "about": "Part of a network of reactions for the thermal atomic layer deposition of Mo3Si on itself. The slab was cut from the crystal at rev-vdW-DF2's lattice (a = 4.891 Å), and is 6.7 Å thick, with its lowest 44% of atoms held and Si outermost. In rev-vdW-DF2 it had the lowest surface energy of 15 endings of 5 low-index faces that aren't polar, each in its smallest cell, at chemical potentials midway between those of the film's equilibria with its two neighbouring solids. In rev-vdW-DF2's tests of this slab with Cl, CO and an adatom, a finer k-mesh than the energies' moved an energy of adsorption by up to 0.008 eV (0.5%), a wider cell (where the site was the same) by 0.005 eV (0.3%), and more held layers by 0.05 eV (3.1%), where the percentages are of those energies' mean size.", "method": "Plane-wave PAW DFT. rev-vdW-DF2 made the structures and vibrations, from starts that learned potentials proposed, and r²SCAN+rVV10, optB88-vdW and RPBE are single points on those structures. optB88-vdW is close kin to rev-vdW-DF2, so their agreement shows little, and RPBE has no dispersion, so it binds large fragments too weakly. A star marks what is adsorbed. Each fragment is alone in its cell on a clean face, where a film that grows is crowded and rough. Energies are electronic, with no zero-point energy unless they say so. The slab is Mo48Si24, with its lowest 32 atoms held, in a cell of 1.35 nm² by 22.5 Å, with a dipole correction. Its k-mesh is 2×2 shifted for structures and 3×3 shifted for energies, which are extrapolated from a Gaussian smearing of 0.2 eV. Each energy had a search for lower electronic states. rev-vdW-DF2's also tested for a magnet, and the other methods have spin only where it found one. Free molecules and solids were relaxed in rev-vdW-DF2 too, in cells and meshes of their own, and each method has one cutoff for them and the slab. Atoms count as bonded within 1.22 times the sum of their covalent radii plus 0.1 Å, and hollows of different stacking aren't told apart. Wavenumbers are with the slab held still, so by the reduced mass the stretch of a bond to one of its atoms is too low, by up to about half where that atom is much the lighter.", "search": "The learned potential PET-MAD relaxed 112 starts, which were made by docking it at random sites. It then tried 64 changes to the lowest. Another learned potential relaxed 144 more starts. DFT relaxed 5 of the proposed structures.", "known_errors": ["Against 9 binding energies of H, O and small molecules on Ru, Rh and Ir, derived from measurements, the mean absolute error was 0.33 eV (29% of the mean size) in rev-vdW-DF2, 0.49 (43%) in r²SCAN+rVV10, 0.33 (29%) in optB88-vdW and 0.29 (25%) in RPBE. In rev-vdW-DF2, all of them were too strong. RPBE's error is mostly that of NH₃ and two alkanes, which it binds too weakly or not at all. In rev-vdW-DF2, 7 differences between them of over 0.2 eV (0.61 on average) were 25% off, and 100% had the right sign. So rev-vdW-DF2 missed our pass mark (0.2 eV and 25%, with differences under 50% off and 85% right in sign). Trends between faces are barely tested. No measured case had a halogen, a precursor or a large ligand, or was on Mo or a compound.", "In all 26 whole reactions that were checked against tabulated enthalpies (of metal halides, carbonyls and RuO₄), all four methods put the way from the gaseous precursor to the film too far uphill, by a mean 1.6 to 1.9 eV a molecule (47% to 57% of the mean size). Their spread doesn't show this error, and how it's shared among the steps is unknown.", "A random 75 early fragments were searched again, about three times as hard and from another seed. In rev-vdW-DF2 that found a state over 0.1 eV lower (3% of a mean formation energy) in 6 of them, by at most 0.8 eV. The larger ones among them had had about 50 to 65 starts on PET-MAD, where later ones have 112."], "first_starts_that_became_something_else_on_PET-MAD": {"Mo(OH)* + O*": 2}, "formation_energy_eV": {"reaction": "Mo(solid) + 2 H2O(g) → MoO(OH)* + 1.5 H2(g)", "rev-vdW-DF2": -1.36, "r²SCAN+rVV10": -1.34, "optB88-vdW": -1.52, "RPBE": -0.76, "range": "0.76 eV, 61% of their mean size (0.18 eV without RPBE)", "signs": "agree"}, "in_rev-vdW-DF2": {"bonded": "Mo to 3 Mo and 3 Si; O to 1 Si (×2)", "bonds_to_the_slab_Å": {"Mo1–Mo(s)": [2.4, 2.85, 2.98], "Mo1–Si(s)": [2.58, 2.73, 2.9], "O2–Si(s)": [1.84], "O4–Si(s)": [1.72]}, "own_bonds_Å": {"Mo1–O2": 2.17, "O2–H3": 0.98, "Mo1–O4": 1.9}, "bader_charge_e": -1.21, "bader_charges_e": {"Mo1": 0.84, "O2": -1.33, "H3": 0.57, "O4": -1.29}, "work_function_eV": {"clean": 4.7, "with_it": 4.64}, "d_band_centre_of_the_bonded_atoms_when_clean_eV": -0.36, "largest_move_of_a_slab_atom_Å": 0.19, "poses_and_their_eV_above_it_on_the_structures_mesh": [["Mo to 3 Mo and 3 Si; O to 1 Si (×2)", 0.0], ["Mo to 3 Mo and 2 Si; O to 1 Mo and 1 Si", 0.18], ["Mo to 3 Mo and 3 Si; O to 1 Si", 0.19], ["Mo to 2 Mo and 2 Si; O to 1 Mo", 0.41]], "structure_Å": "Mo1 0.00 0.00 0.96; O2 1.80 -0.99 1.68; H3 1.74 -1.95 1.84; O4 -1.20 1.32 1.62; Mo(s) 0.71 -1.37 -1.59; Mo(s) -1.32 0.07 -1.56; Mo(s) 1.17 1.36 -0.64; Si(s) -1.32 2.25 0.17; Si(s) 2.71 -0.62 0.13; Si(s) -1.27 -2.06 0.08"}, "run_times": ["a search for a fragment's poses with the learned potential PET-MAD (76 atoms): 322 s on 16 vCPUs (Intel Xeon).", "relaxations with a learned potential, and not DFT (76 atoms): 24 s on one shared H100.", "rev-vdW-DF2 relaxation of a slab, 6 runs (72 to 76 atoms): 31 to 291 s each on 16 vCPUs (AMD EPYC).", "rev-vdW-DF2 single point on a slab, with a search for lower electronic states, 3 runs (72 to 76 atoms): 19 to 403 s each on 16 vCPUs (AMD EPYC).", "r²SCAN+rVV10 single point on a slab, with a search for lower electronic states, 2 runs (72 to 76 atoms): 95 to 212 s each on 16 vCPUs (AMD EPYC).", "optB88-vdW single point on a slab, with a search for lower electronic states, 2 runs (72 to 76 atoms): 30 to 78 s each on 16 vCPUs (AMD EPYC).", "RPBE single point on a slab, with a search for lower electronic states, 2 runs (72 to 76 atoms): 39 to 61 s each on 16 vCPUs (AMD EPYC).", "rev-vdW-DF2 force constants of an adsorbate by finite differences in the DFT code (76 atoms): 445 s on 16 vCPUs (AMD EPYC)."]}